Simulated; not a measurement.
{"formula": "Pb3GeO5", "space_group": "P2_1", "property": "point defect", "of": {"defect": "Sb on Ge's site"}, "method": {"name": "HSE06 supercell at one k-point, with the atoms held where r²SCAN left them after a search in PBEsol, and corrected for its size", "program": "VASP 6.6.1, with our DFT code for the band gap and the permittivities, and pydefect 0.10.1 for the correction"}, "notes": ["Charges from +1 to −1 were calculated, in a supercell of 72 atoms whose images lie 11.1 Å apart. There, at one mean-value k-point, away from Γ, VASP relaxed eleven defect structures with PBEsol, and then, with r²SCAN, the best at each charge that the defect held. A relaxation stops, often at its first step in the second functional, once it is predicted to gain under 4 meV more in the first or 8 meV in the second, and that gain is counted. One that runs out of steps may have up to 50 meV left. The size correction (after Kumagai and Oba) uses a static permittivity of 12 to 28 by axis.", "Only the nearest neighbours are listed, so longer bonds may be left out.", "In such a compound of Pb, HSE06's gap may be too wide as well as too narrow, and the levels' depths err with it.", "The remaining notes are on the crystal's structure and ground state.", "The gap in r²SCAN is typically 20 to 30% too narrow, by our tests.", "With spin–orbit coupling a gap in r²SCAN is usually too narrow, so it needn't be nearer the real one than the gap without."], "caution": "The crystal's structure or ground state is in some doubt; see the notes after the results.", "values": {"host_band_gap_eV": 3.31, "stable_charges": [1, -1], "transition_levels": [{"charges": "+1/-1", "above_valence_band_eV": 2.21, "below_conduction_band_eV": 1.1}]}, "structure": {"cell": {"a": 5.314, "b": 10.552, "c": 5.543, "beta": 93.17}, "sites": [["Pb", "2a", 0.0058, 0, 0.019], ["Pb", "2a", 0.0146, 0.7332, 0.4953], ["Pb", "2a", 0.476, 0.2487, 0.0526], ["Ge", "2a", 0.4758, 0.0082, 0.5536], ["O", "2a", 0.1248, 0.6936, 0.8933], ["O", "2a", 0.2, 0.5434, 0.4029], ["O", "2a", 0.3332, 0.0691, 0.8109], ["O", "2a", 0.3296, 0.0904, 0.3058], ["O", "2a", 0.4265, 0.8446, 0.5323]], "relaxed_in": "r²SCAN", "starting_structure": "a measured one from the Crystallography Open Database"}, "ground_state": {"method": "r²SCAN", "program": "our DFT code", "energy_above_hull_meV_per_atom": 0, "magnetic_order": "none"}, "notes_on_the_results": {"notes": ["VASP then ran HSE06 on three of the defect's structures and on the perfect cell, with the atoms held. Those are the states that were stable in r²SCAN or might become so, and the hybrid hasn't tested any other charge. The valence-band top is the perfect cell's highest level, moved by r²SCAN's step from its k-point to the true top, and the gap of 3.3 eV is HSE06's by our DFT code. These values leave out spin–orbit coupling, which narrows the ground state's gap by 0.17 eV.", "As the Fermi level rises through the gap, the defect's charge goes from +1 to −1. (+1/−1) lies 2.21 eV above the valence-band top and 1.10 eV below the conduction-band bottom. It takes more than one electron at once (negative U), and there the charge 0 lies 0.25 eV higher.", "Counting from the valence-band top, the study from r²SCAN's energies, in the same gap, has (+1/−1) at 2.09 eV.", "At a charge of +1, it has 4 O at 1.88 Å, where Ge had 4 O at 1.76 Å. At a charge of −1, it has 4 O at 2.02 to 2.07 Å, where Ge had 4 O at 1.76 Å, and lies 0.6 Å off the site.", "The remaining notes are on the crystal's structure and ground state.", "Learned potentials relaxed some other structures of this formula and put them higher, and DFT didn't calculate them, so one may still be lower."], "on_the_method": {"known_error": "Twenty donors' levels were 0.13 eV from measured ones on average, but the eight deeper than 0.1 eV were 0.3 off and the worst 1.2."}}, "run_times": {"this_property": ["Our DFT code, r²SCAN single point (18 atoms, 36 k-points): 20 s on 4 vCPUs (Intel Xeon 6975P-C).", "Our DFT code, HSE06 single point with band energies (18 atoms, 45 k-points, bands at 2 k-points): 2.7 min on 16 vCPUs (AMD EPYC).", "Our DFT code, r²SCAN single point with band energies (18 atoms, 64 k-points, bands at 4 k-points): 16 s on 4 vCPUs (AMD EPYC).", "Our DFT code, r²SCAN DFPT Γ-point phonons, permittivity and Born charges with their ground state (18 atoms, 48 k-points, further k-points of its own for the field's response): 83 s on 16 vCPUs (AMD EPYC).", "pydefect, finite-size charge corrections, 12 runs: 2 to 3 s each on 4 vCPUs (AMD EPYC), summing to 30 s.", "Its runs, timed or not, include those on the perfect crystal, and the semilocal search for the defect's structures."]}}